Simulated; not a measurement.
{"formula": "CuWO3F2", "space_group": "P2_1/m", "property": "surface energy and band edges", "of": {"face": "(0 0 1)", "termination": "half a plane of Cu, with 2 F at 0.72 Å beneath it as cut"}, "method": {"name": "r²SCAN on a slab, with HSE06 for the band edges that are marked so", "program": "dft", "known_error": "Magnets with a gap are untested, and on ten faces of other crystals ionisation energies were on average 0.8 eV too low in r²SCAN and 0.4 eV off in HSE06, and up to 1.7 and 1.1 too low."}, "notes": ["The slab was started in the crystal's magnetic order, and no other was tried at the face.", "The band edges are the crystal's own, and leave out the face's states in the gap.", "The moments are sizes, for each element's outermost atoms, however deep those lie. Each is within a sphere whose radius is about 0.4 of its atom's shortest bond, so a change in that bond at the face changes the value by that alone.", "The cut leaves half of one plane on each side, and a face that ends in a whole plane can have very different values.", "The slab's atoms weren't shaken in DFT, so any distortion that orders the orbitals at the face may have been missed. In our tests with a U on six faces whose ions have a choice of orbitals, shaking lowered two surface energies, by 12 and 23%.", "The slab is bare and stoichiometric. A learned potential (PET-OMat) chose its cut and starting positions, from which r²SCAN relaxed it, with its middle held. A reconstruction may have been missed.", "The values leave out spin–orbit coupling.", "The remaining notes are on the crystal's structure and ground state.", "r²SCAN can choose the wrong magnetic order, or give one to a crystal that really has none."], "caution": "Some of these results are doubtful; see the notes after them.", "values": {"surface_energy_J_per_m2": 0.75, "ionisation_energy_eV": 8.31, "electron_affinity_eV": 6.41, "ionisation_energy_hse06_eV": 9.56, "electron_affinity_hse06_eV": 5.13, "gap_at_face_eV": 1.16, "empty_surface_states_below_conduction_bottom_eV": 0.75, "tensile_surface_stress_averaged_over_directions_N_per_m": -0.9, "outer_atoms_move_out_from_slab_middle_A": {"Cu": -1.41}, "moment_within_spheres_of_topmost_atoms_μB": {"Cu": 0.7}, "their_moment_within_spheres_in_the_crystal_μB": {"Cu": 0.74}}, "structure": {"cell": {"a": 3.689, "b": 9.606, "c": 5.218, "beta": 106.07}, "sites": [["Cu", "2a", 0, 0, 0], ["W", "2e", 0.2139, 0.25, 0.5307], ["O", "2e", 0.7445, 0.25, 0.6149], ["O", "4f", 0.1244, 0.1094, 0.3082], ["F", "4f", 0.3418, 0.1104, 0.8561]], "relaxed_in": "r²SCAN", "starting_structure": "a calculated one from the Materials Project", "slab": {"atoms": 84, "thickness_A": 30.1, "surface_cell": {"a": 3.69, "b": 9.61, "gamma": 90.0}}}, "ground_state": {"method": "r²SCAN", "program": "dft", "energy_above_hull_meV_per_atom": 0, "magnetic_order": "antiferromagnetic"}, "notes_on_the_results": {"notes": ["Relaxing forms new Cu–F bonds of 1.92 Å in place of severed ones.", "It moves Cu atoms by up to 1.5 Å, so the values are of a face that has rearranged, and may no longer end as it was cut.", "The cut breaks 5.6 Cu–F (1.95 Å) and 5.6 Cu–O (1.87 Å) bonds per nm², besides 5.6 Cu–F (2.56 Å) contacts, for the two new faces together.", "The remaining notes are on the crystal's structure and ground state.", "Without a U, the gap in r²SCAN of a compound with moments on an open d shell can be several times too narrow."]}, "run_times": {"this_property": ["The learned potential PET-OMat, first guess at the structure, which DFT may not use (28 atoms): 12 s on 4 vCPUs (AMD EPYC).", "The learned potential PET-OMat, screening and relaxations of candidate slabs, 4 runs: from 69 s (at most 96 atoms, 1 face) to 20 min (at most 200 atoms, 8 faces) on 16 vCPUs, summing to 30 min.", "r²SCAN relaxation in a fixed cell, 8 runs (spin-polarised, cell with vacuum): from 1.8 min (56 atoms, 10 k-points, 7 steps) to 7.0 min (168 atoms, 4 k-points, 8 steps) on 16 vCPUs (AMD EPYC), summing to 27 min.", "r²SCAN single point, 16 runs (spin-polarised): from 12 s (28 atoms, 48 k-points) to 3.4 min (84 atoms, 24 k-points, cell with vacuum) on 16 vCPUs (AMD EPYC), summing to 21 min.", "r²SCAN single point with band energies, 5 runs (spin-polarised): from 9 s (28 atoms, 24 k-points, bands at 1 k-point) to 6.9 min (168 atoms, 6 k-points, bands at 14 k-points, cell with vacuum) on 16 vCPUs (AMD EPYC), summing to 21 min.", "HSE06 single point with band energies (28 atoms, 24 k-points, bands at 2 k-points, spin-polarised): 75 s on 16 vCPUs (AMD EPYC).", "HSE06 single point (112 atoms, 4 k-points, spin-polarised, cell with vacuum): 2.3 h on 32 vCPUs (AMD EPYC).", "HSE06 single point (56 atoms, 8 k-points, spin-polarised, cell with vacuum): 79 min on 16 vCPUs (AMD EPYC).", "HSE06 single point, unfinished, 2 runs (56 atoms, spin-polarised, cell with vacuum): 5.0 h (8 k-points) and 5.0 h (10 k-points) on 16 vCPUs (AMD EPYC).", "Together these used 282 vCPU-hours.", "These runs were for 4 cuts of its faces together."]}}